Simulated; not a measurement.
{"formula": "MgFeCr4O8", "space_group": "Cm", "property": "orbital make-up of the electronic states", "method": {"name": "r²SCAN+U (U = 2.5 eV on Fe and 1 eV on Cr), with Löwdin's projections of the states", "program": "our DFT code", "known_error": "In our tests on eleven compounds of Cr to Ni, VASP's U, which acts on other orbitals than our DFT code's, gave the d states 1 to 9 points more of the valence edge, in one made the lowest empty state another band's, and moved the d states' centre up by up to 0.4 eV and the anion's p down by up to 0.6 in the five where those were compared, while another choice of orbitals often changes a share by 10 to 60% of itself."}, "notes": ["Our DFT code projects the states on free atoms' orbitals, made orthogonal by Löwdin's method, and our own script averages over energy, so counts and shares are approximate.", "A shell's centre is the mean energy of the middle 80% of its filled states, over all its element's atoms, and its marks are the means around their 10% and 90% points. Its count includes its share of the bonds, so a formally empty shell has one too.", "What a shell has below the lowest energy that is counted, as in the 2s bands of N, O and F, is left out, so its count can be short.", "Energies are from the valence-band top, and states are counted down to −12 eV. A shell may have gaps between its marks, so its centre is a mean and needn't be a level. Weight in a distant band can pull a mark far out, and the centre too.", "The U lowers the filled states of the shell that it acts on and raises the empty ones, so these figures depend on its size.", "The shares of the highest filled and the lowest empty state are means over any states that are degenerate with them. Those within 0.3 eV can differ, since a flatter band nearby can outweigh that state.", "The rest of the states lies in shells that aren't named, such as most elements' outer s, or in no orbital, as between the atoms. Most metals' empty p shells aren't projected on, so their neighbours' counts and shares take in part of that weight.", "The remaining notes are on the crystal's structure and ground state.", "In our tests on oxides, the gap in r²SCAN with a U missed measured ones by 0.5 eV on average, and was about as often too wide as too narrow.", "r²SCAN+U can choose the wrong magnetic order, or give one to a crystal that really has none.", "With a U, an order of the d orbitals can distort a crystal far more than it really does."], "caution": "The crystal's structure or ground state is in some doubt; see the notes after the results.", "values": {"filled_shells": {"Fe 3d": {"electrons_per_atom": 6.2, "centre_eV": -3.58, "lower_mark_eV": -6.3, "upper_mark_eV": -0.5}, "Cr 3d": {"electrons_per_atom": 4.1, "centre_eV": -3.0, "lower_mark_eV": -6.2, "upper_mark_eV": -1.1}, "O 2p": {"electrons_per_atom": 5.1, "centre_eV": -4.53, "lower_mark_eV": -6.4, "upper_mark_eV": -2.2}}, "shares_within_0.3_eV_of_the_valence_band_top_percent": {"Fe 3d": 80, "O 2p": 12, "Cr 3d": 7, "the rest": 1}, "shares_within_0.3_eV_of_the_conduction_band_bottom_percent": {"Cr 3d": 61, "Fe 3d": 14, "O 2p": 9, "the rest": 16}, "shares_of_the_highest_filled_state_percent": {"Fe 3d": 78, "O 2p": 14, "Cr 3d": 6, "the rest": 1}, "shares_of_the_lowest_empty_state_percent": {"Cr 3d": 61, "Fe 3d": 14, "O 2p": 6, "the rest": 19}, "other_spins_edge_below_the_valence_band_top_eV": 0.96, "other_spins_edge_above_the_conduction_band_bottom_eV": 0.24, "top_and_bottom_have_opposite_spins": false}, "structure": {"cell": {"a": 10.237, "b": 5.92, "c": 5.873, "beta": 124.46}, "sites": [["Mg", "2a", 0, 0, 0], ["Fe", "2a", 0.2491, 0, 0.7506], ["Cr", "2a", 0.6253, 0, 0.3752], ["Cr", "2a", 0.6247, 0, 0.8755], ["Cr", "4b", 0.3741, 0.2502, 0.3749], ["O", "2a", 0.3888, 0, 0.1626], ["O", "2a", 0.3892, 0, 0.616], ["O", "2a", 0.8613, 0, 0.1341], ["O", "2a", 0.8624, 0, 0.5922], ["O", "4b", 0.1098, 0.2729, 0.611], ["O", "4b", 0.137, 0.2706, 0.1373]], "relaxed_in": "r²SCAN+U (U = 2.5 eV on Fe and 1 eV on Cr)", "starting_structure": "a calculated one from the Materials Project"}, "ground_state": {"method": "r²SCAN+U", "program": "our DFT code", "energy_above_hull_meV_per_atom": 2, "magnetic_order": "ferrimagnetic", "kind_of_order_is_decided_in_this_method": false}, "notes_on_the_results": {"notes": ["The remaining notes are on the crystal's structure and ground state.", "The crystal's structure is within 0.1 Å of space group F-43m.", "The crystal's relaxation began in space group F-43m with 14 atoms in the primitive cell, and didn't keep that symmetry.", "The magnetic order is undecided, since the lowest states are too close to rank with confidence.", "The gap depends on the order: in r²SCAN+U and on the same k-points, another state, with opposed spins and no net moment, has a gap that is 0.25 eV wider.", "The magnetic order is in doubt, since the runs that ranked the orders may have filled the orbitals differently.", "The electrons with a U may settle in several states, and this is the lowest that a search found in this cell."]}, "run_times": {"this_property": ["Our DFT code, r²SCAN+U single point with density of states (14 atoms, 5×5×5 k-mesh, 12×12×12 k-mesh for the density of states, spin-polarised): 2.4 min on 16 vCPUs (AMD EPYC)."]}}